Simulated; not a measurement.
{"formula": "CsAgScTe3", "space_group": "P2_1/m", "property": "Bader charges", "method": {"name": "r²SCAN+rVV10, with Bader's analysis of the density", "program": "our DFT code", "known_error": "In our tests on over 100 crystals, our DFT code's and VASP's mean charges of an element differed by 0.01 e in the median, and by about 0.3 e at most, in perchlorates, where our DFT code's match a calculation with all the electrons."}, "notes": ["Sites are numbered by element in the order of the structure's list, and are given only where an element's atoms differ by 0.05 e or more.", "A Bader charge is not an oxidation state: in a salt it's usually smaller, and in an alloy it also counts how the atoms share the space.", "Our own script averages the atoms' charges, and gives any maximum of the density on a bond between two like atoms of a non-metal or metalloid to those atoms.", "Electrons between the atoms, as in an electride, count as an atom's unless the density has a maximum there.", "The values leave out spin–orbit coupling."], "structure": {"cell": {"a": 9.95, "b": 4.164, "c": 10.914, "beta": 115.24}, "sites": [["Cs", "2e", 0.2225, 0.25, 0.2581], ["Ag", "2e", 0.0713, 0.25, 0.6009], ["Sc", "2e", 0.6754, 0.25, 0.1457], ["Te", "2e", 0.1306, 0.25, 0.8733], ["Te", "2e", 0.5311, 0.25, 0.8498], ["Te", "2e", 0.7584, 0.25, 0.4371]], "relaxed_in": "r²SCAN+rVV10", "starting_structure": "a calculated one from the Alexandria database"}, "values": {"mean_charges_e": {"Cs": 0.77, "Ag": 0.07, "Sc": 1.68, "Te": -0.84}, "charges_of_unlike_sites_e": {"Te1": -0.94, "Te2": -1.02, "Te3": -0.56}, "mean_basin_volumes_Å3": {"Cs": 38.7, "Ag": 21.4, "Sc": 11.7, "Te": 43.1}}, "ground_state": {"method": "r²SCAN+rVV10", "program": "our DFT code", "energy_above_hull_meV_per_atom": 34, "magnetic_order": "none"}, "run_times": {"this_property": ["Our DFT code, r²SCAN+rVV10 single point with Bader charges (12 atoms, 240 k-points): 31 s on 16 vCPUs (Intel Xeon)."]}}